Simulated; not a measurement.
{"formula": "Zr4Co3Ga16", "space_group": "P4/mmm", "property": "optical response and colour of a metal", "method": {"name": "r²SCAN", "program": "dft", "known_error": "In our tests on 21 metals, its reflectance near 633 nm missed the measured one by 4 percentage points in the median, but by 19 to 28 in copper, TiN and AuAl₂, and in an earlier test by 38 in VN."}, "notes": ["The spectrum is that of independent particles, without local fields or spin–orbit coupling. The free electrons' damping isn't calculated, but taken as 0.1 eV. The transitions between bands are smeared by 0.1 eV, and their lifetimes, which would smooth peaks and dips, are left out.", "A reflectance is a flat surface's at normal incidence, and the colour is that of its mirror reflection in daylight. They and ε are means over polarisations. The film is free-standing and has that mean ε, and the sunlight is AM1.5G. The sphere is far smaller than the wavelength, and a value for a range is a mean over photon energy. The dip is the lowest clear local minimum from 390 to 750 nm, and its place is only rough.", "The lowest plasmon is taken as the first energy at which ε₁ rises through zero with an ε₂ under 2, or under 5 if that zero is sharp. The strongest peak of energy loss can lie far higher. Over 8 eV ε₁ often grazes zero, so the plasmon can be many eV wide, and another zero could have counted. Its energy hasn't been tested against measurement.", "The remaining notes are on the crystal's structure and ground state.", "r²SCAN puts the magnetic metals Cr, Fe and Co too low in energy beside many of their compounds, so one that has been made can seem unstable, most of all where that element is among its competing phases."], "values": {"unscreened_plasma_energy_of_free_electrons_eV": 3.3, "least_unscreened_plasma_energy_over_polarisations_eV": 2.37, "polarisation_of_plasmon_and_onset": "across c", "lowest_plasmon_eV": 15.38, "interband_onset_eV": null, "reflectance_percent": {"450 nm": 51, "550 nm": 52, "633 nm": 56, "650 nm": 56}, "permittivity_at_633_nm": {"ε1": 2.4, "ε2": 26}, "dip_in_reflectance": {"wavelength_nm": 490, "reflectance_percent": 50}, "interband_ε2": {"0.5 eV": 42, "0.75 eV": 39, "1 eV": 38, "1.25 eV": 36, "1.5 eV": 31, "2 eV": 25, "3 eV": 20, "5 eV": 12}, "colour_CIELAB": {"L*": 78, "a*": 3, "b*": 2, "C*": 4}, "sunlight_absorbed_by_an_opaque_piece_percent": 43, "daylight_through_a_10_nm_film_percent": 20, "width_of_hyperbolic_range_eV": 0.0, "absorption_of_a_small_sphere_in_water_um2_per_um3": {"400 to 700 nm": 11, "700 to 1350 nm": 4.1}, "mean_interband_ε2_from_800_to_2500_nm": 37}, "structure": {"cell": {"a": 5.843, "c": 10.703}, "sites": [["Zr", "4i", 0, 0.5, 0.194], ["Co", "1a", 0, 0, 0], ["Co", "2e", 0, 0.5, 0.5], ["Ga", "2g", 0, 0, 0.2187], ["Ga", "2h", 0.5, 0.5, 0.1981], ["Ga", "4j", 0.2797, 0.2797, 0], ["Ga", "8r", 0.2527, 0.2527, 0.3811]], "relaxed_in": "r²SCAN", "starting_structure": "a calculated one from the Alexandria database"}, "ground_state": {"method": "r²SCAN", "program": "dft", "energy_above_hull_meV_per_atom": 36, "magnetic_order": "none"}, "notes_on_the_results": {"notes": ["The free electrons' plasma energy is 3.30 eV (3.7 across c and 2.4 along c). The plasmon is given for light polarised across c, where the crystal conducts best. That polarisation's ε₁ first rises through zero at 0.71 eV, but with an ε₂ of 46 that is too damped to count as a plasmon. The lowest zero that is sharp, or has little loss, is the plasmon at 15.38 eV.", "For light polarised across c, the ε₂ of the transitions between bands is already over 1 at 0.3 eV, the lowest energy that is looked at, so no onset is given. A clear window, in which it stays under 1 just above the plasmon, is looked for only where the plasmon lies under 5 eV.", "At 633 nm, depending on the polarisation, it reflects 54% across c and 60% along c, a contrast of 6 points.", "The absorption of a small sphere of it in water has no strong, clear peak between 0.5 and 5 eV, but rises to 45 μm² per μm³ by 5 eV. The sphere's plasmon needs ε₁ near −3.5 and a small ε₂.", "From 2.71 eV to 3.46 eV, ε₁ is negative for one polarisation and positive for another, and that is the widest of several such stretches. But to count as hyperbolic it has to be larger in size than ε₂ in both, and no such range is 0.05 eV wide. Within that stretch it comes nearest at 3.00 eV, where ε is 6.9 + 20i across c and −1.8 + 20i along c."]}, "run_times": {"this_property": ["r²SCAN single point with independent-particle optics (23 atoms, 192 k-points, 48-point k-mesh for the optics, 300 bands, k·p interpolation between the k-points): 99 s on 16 vCPUs (Intel Xeon)."]}}